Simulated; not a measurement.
{"formula": "Li2MgSnCl6", "space_group": "R3", "property": "refractive index and optical absorption", "method": {"name": "r²SCAN by independent particles, moved to HSE06's gap, without excitons, local fields, phonons or spin–orbit coupling", "program": "dft", "known_error": "In our tests on 54 crystals with direct gaps over 1.2 eV, it missed the refractive index measured below the gap by 3% on average, while Abbe numbers were about a quarter too high, and absorption near the edge was often only half the measured."}, "notes": ["The onsets rest on HSE06's gap, which is too narrow in such halides, and leave out excitons, which lower a real edge and so take back part of that error. In our tests on five, that gap lay from 1.5 eV under the measured edge of absorption to 0.3 above it.", "Coordinates of k are in the reciprocal axes of the conventional cell.", "The remaining notes are on the crystal's structure and ground state.", "The gap of a halide in r²SCAN is typically 25 to 35% too narrow, by our tests."], "caution": "Some of these results are doubtful; see the notes after them.", "values": {"refractive_index_at_long_wavelengths": 1.89, "electronic_permittivity": 3.56, "refractive_index_at_589_nm": 1.94, "refractive_index_at_589_nm_by_polarisation": {"across c": 1.94, "along c": 1.93}, "birefringence_at_long_wavelengths": 0.014, "birefringence_at_589_nm": 0.013, "abbe_number": 23, "onset_of_direct_absorption_at_1_per_μm_eV": 4.5, "onset_above_band_gap_eV": 0.03, "onset_of_direct_absorption_at_10_per_μm_eV": 4.77, "direct_absorption_at_589_nm_per_μm": 0, "efficiency_of_an_ideal_solar_cell_0.5_μm_thick_by_direct_absorption_percent": 0.0}, "structure": {"cell": {"a": 6.565, "c": 17.994}, "sites": [["Li", "3a", 0, 0, 0], ["Li", "3a", 0, 0, 0.4929], ["Mg", "3a", 0, 0, 0.6898], ["Sn", "3a", 0, 0, 0.1979], ["Cl", "9b", 0.0044, 0.335, 0.7591], ["Cl", "9b", 0.0182, 0.6257, 0.2663]], "relaxed_in": "r²SCAN", "starting_structure": "a calculated one from the Alexandria database"}, "ground_state": {"method": "r²SCAN", "program": "dft", "energy_above_hull_meV_per_atom": 45, "magnetic_order": "none"}, "notes_on_the_results": {"notes": ["Every transition is moved up by 0.56 eV, which makes the least direct gap 4.50 eV, as in HSE06. The band gap in HSE06 is 4.47 eV, and without phonons nothing is absorbed between the two.", "The transition across r²SCAN's least direct gap, at the zone-boundary point k = (0, 0, 1.5), is allowed: its Kane energy 2|p|²/m is 1.31 eV, as a mean over polarisations (0.00 across c and 3.9 along c).", "Some polarisation reaches 1 per μm at 4.50 eV, and at 4.78 eV all of them do, a spread of 0.28 eV. By axis, it is first reached at 4.78 eV across c and 4.50 eV along c.", "Up to 11 eV, the mean ε₂, smoothed by 0.1 eV, has peaks of 6.4 at 5.1 eV, 5.1 at 6.8 eV and 1.7 at 8.7 eV.", "Spin–orbit coupling, which is left out, narrows the least direct gap by 0.06 eV, and may move the onsets by as much."]}, "run_times": {"this_property": ["HSE06 single point with band energies (10 atoms, 3×3×3 k-mesh, bands at 5 k-points): 29 s on 16 vCPUs (Intel Xeon).", "r²SCAN single point with independent-particle optics (10 atoms, 98 k-points, 79 bands, k·p interpolation between the k-points): 48 s on 4 vCPUs (Intel Xeon).", "r²SCAN single point with independent-particle optics (10 atoms, 98 k-points, 1 k-point for the optics, 22 empty bands): 23 s on 4 vCPUs (Intel Xeon).", "Together these used 12 vCPU-minutes."]}}